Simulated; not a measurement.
{"formula": "Dy4GaSbS9", "space_group": "Aea2", "property": "the band gap in LAK, TASK, mTASK or HLE17, semilocal stand-ins for a hybrid", "method": {"name": "a meta-GGA made for gaps, starting from the crystal as relaxed in r²SCAN", "program": "VASP 6.6.1", "settings": {"functional": "LAK"}, "run_in": "LAK", "in_general": "Each meta-GGA is self-consistent on the ground state's structure and magnetic order, without spin–orbit coupling. Against measured gaps, our mean signed errors for s–p semiconductors and for insulators over 4.5 eV were: TASK +0.1 and −0.5 eV, mTASK +0.4 and +0.5, LAK −0.2 and −2.4, HLE17 −0.3 and −1.7, and r²SCAN −0.6 and −2.5. All were low for oxides with empty d shells, and TASK averaged −0.7 in oxides and fluorides. VASP gives the levels, and our own scripts find the band edges. Any check in GPAW calls Libxc through a wrapper of our own for LAK and HLE17, and makes some of its PAW files afresh.", "caveats": ["Our PAW files hold the 4f electrons of Dy in the core, as those of a trivalent ion, so its 4f moments and levels are left out unless a method treats that shell by name."]}, "values": {"band_gap_in_LAK_in_eV": 2.87, "excess_of_the_least_direct_gap_over_the_band_gap_in_LAK_in_eV": 0.06}, "structure": {"cell": {"a": 13.488, "b": 13.842, "c": 14.099}, "sites": [["Dy", "8b", 0.0995, 0.1716, 0], ["Dy", "8b", 0.1039, 0.1093, 0.4534], ["Dy", "8b", 0.1865, 0.1659, 0.719], ["Dy", "8b", 0.1883, 0.3902, 0.4919], ["Ga", "8b", 0.0903, 0.3947, 0.2272], ["Sb", "8b", 0.1141, 0.4204, 0.7634], ["S", "4a", 0, 0, 0.0081], ["S", "4a", 0, 0, 0.6341], ["S", "8b", 0.014, 0.1928, 0.8197], ["S", "8b", 0.0695, 0.254, 0.575], ["S", "8b", 0.0819, 0.0945, 0.257], ["S", "8b", 0.0996, 0.4093, 0.9366], ["S", "8b", 0.1886, 0.3005, 0.1322], ["S", "8b", 0.1968, 0.4866, 0.316], ["S", "8b", 0.2442, 0.2321, 0.3873], ["S", "8b", 0.2464, 0.0578, 0.0713]], "relaxed_in": "r²SCAN", "starting_structure": "a measured one from the Crystallography Open Database"}, "notes_on_the_results": {"notes": ["Band gap in LAK, by VASP, on the structure that r²SCAN gave: 2.87 eV, indirect, from a point near k = (0.35, 0.03, 0) to the zone-boundary point k = (0, 0, 1). The least direct gap is 2.93 eV, at the zone-boundary point k = (0, 0, 1). Here k is in the reciprocal axes of the conventional cell.", "Band gap in r²SCAN itself, by our DFT code in the ground state: 2.61 eV, indirect, from a point near k = (0.35, 0.03, 0) to the zone-boundary point k = (0, 0, 1)."]}, "run_times": {"this_calculation": ["VASP, LAK ground state and band-edge search (60 atoms, 8 k-points): 2.8 h on 16 vCPUs (AMD EPYC)."]}}